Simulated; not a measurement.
{"formula": "RhSnS", "space_group": "P2_1/c", "property": "point defect", "of": {"defect": "F on S's site"}, "method": {"name": "r²SCAN supercell at one k-point, searched from several starting structures in PBEsol, corrected for its size, and set against HSE06's band edges", "program": "VASP 6.6.1, with our DFT code for the band edges and the permittivity, and pydefect 0.10.1 for the correction", "known_error": "Twenty donors' levels were 0.15 eV from measured ones on average, but the seven deeper than 0.1 eV were 0.4 off and the worst 1.4; formation energies were 0.5 eV off for Schottky and Frenkel pairs, nearly all in halides, and a like calculation of neutral oxygen vacancies was 0.8 eV off."}, "notes": ["Charges from +1 to −1 were calculated, in a supercell of 72 atoms whose images lie 11.7 Å apart. There, at one mean-value k-point, away from Γ, VASP relaxed ten defect structures with PBEsol, and then, with r²SCAN, the best at each charge that the defect held. A relaxation stops, often at its first step in the second functional, once it is predicted to gain under 4 meV more in the first or 8 meV in the second, and that gain is counted. One that runs out of steps may have up to 50 meV left. The size correction (after Kumagai and Oba) uses a static permittivity of 30 to 41 by axis.", "F₂ is taken as no richer than at 1000 K and 1 bar, and all else is at 0 K."], "caution": "Some of these results are doubtful; see the notes after them.", "values": {"host_band_gap_eV": 0.55, "stable_charges": [0, -1], "further_charges_may_be_stable": true, "transition_levels": [{"charges": "0/-1", "above_valence_band_eV": 0.21, "below_conduction_band_eV": 0.34}], "formation_energy_with_fermi_level_at_valence_band_top_eV": {"+1": 2.06, "0": 1.67, "-1": 1.88}, "formation_energy_with_fermi_level_in_mid_gap_eV": 1.6, "growth_for_these_energies": {"favours_the_defect": "most", "chemical_potentials_from_elements_at_0_K_eV": {"F": -3.29, "S": -0.85}, "in_equilibrium_with": ["solid Rh₃S₄ from the Materials Project", "solid RhSn (structure by analogy)", "solid Sn₃F₈ from the Materials Project"]}, "unpaired_electrons": {"0": 1, "-1": 0}, "capture_of_a_carrier": {"charge_before": 0, "captures": "electron", "zero_phonon_line_eV": 0.34, "relaxation_energy_eV": 0.14, "mean_phonon_energy_meV": 24, "huang_rhys_factor": 5.7, "classical_barrier_to_nonradiative_capture_eV": 0.07, "emission_peak_if_radiative_eV": null, "emission_width_at_300_K_eV": null}}, "structure": {"cell": {"a": 6.234, "b": 6.208, "c": 6.264, "beta": 111.93}, "sites": [["Rh", "4e", 0.2024, 0.0128, 0.1945], ["Sn", "4e", 0.3516, 0.6319, 0.1272], ["S", "4e", 0.1499, 0.1313, 0.8186]], "relaxed_in": "r²SCAN", "starting_structure": "a calculated one from the Alexandria database"}, "ground_state": {"method": "r²SCAN", "program": "our DFT code", "energy_above_hull_meV_per_atom": 0, "magnetic_order": "none"}, "notes_on_the_results": {"notes": ["Aligned by the mean electrostatic potential, HSE06's valence-band top lies 0.22 eV below r²SCAN's, and its conduction-band bottom 0.07 eV above r²SCAN's, whose gap is 0.26 eV with the supercell's settings. These values leave out spin–orbit coupling, which hardly changes the ground state's gap. Unless it is said below, a deep level stays put while those edges move, so its depth changes by that edge's shift.", "No positive state was found to be stable in the gap (though the crossing (+1/0) lies only 0.40 eV inside the valence band).", "At a charge of 0, with one unpaired electron and 58% of the atoms' spin on two Rh and one S, it has 1 Sn at 2.16 Å and 1 Rh at 2.53 Å, where S had 3 Rh at 2.34 to 2.41 Å and 1 Sn at 2.61 Å (of which 2 Rh are now 2.67 to 2.71 Å away), and lies 0.4 Å off the site. At a charge of −1, it has 1 Sn at 2.11 Å and 1 Rh at 2.58 Å, where S had 3 Rh at 2.34 to 2.41 Å and 1 Sn at 2.61 Å (of which 2 Rh are now 2.76 to 2.83 Å away), and lies 0.5 Å off the site.", "At a charge of 0 the defect can capture an electron from the conduction-band bottom, which frees 0.34 eV. The atoms then move, by 1.9 amu^½ Å in mass-weighted distance, and give 0.14 eV to phonons, so the emission peaks at 0.20 eV. By the forces that set off that motion, the phonons' mean energy is 24 meV, and so the Huang–Rhys factor is 5.7. That makes the band 0.14 eV wide at half its height in the cold, and 0.21 eV at 300 K. The two states' parabolas cross 0.07 eV up, which is the classical barrier to capture without light. Any error in HSE06's gap passes into these energies. Stiff modes rule the phonons' mean energy, so the Huang–Rhys factor is a lower bound. By these energies so much of what the capture frees goes to phonons that it would hardly give light, so its peak and width are only for information. In our tests in GaN, this method's emission peaks were 0.15 to 0.9 eV too low.", "The charge +1 would be stable if its energy weren't taken to move with the valence-band top from r²SCAN to HSE06. In our runs HSE06 gave about two thirds of such defects a positive charge, so any level near that band may be wrong, and +1 may be stable.", "At a charge of +1, where it isn't stable, the last carriers may be the band's own, which only so small a cell holds near the defect. Only the nearest neighbours are listed, so longer bonds may be left out.", "The remaining notes are on the crystal's structure and ground state.", "In r²SCAN, a gap as narrow as this crystal's is often half the real one, or less."]}, "run_times": {"this_property": ["Our DFT code, r²SCAN single point (12 atoms, 40 k-points): 14 s on 4 vCPUs (Intel Xeon Platinum 8175M).", "Our DFT code, HSE06 single point with band energies, 2 runs (12 atoms, 72 k-points): 3.5 min (bands at 5 k-points) and 3.7 min (bands at 7 k-points) on 16 vCPUs.", "Our DFT code, HSE06 single point (12 atoms, 72 k-points): 1.9 min on 16 vCPUs (AMD EPYC).", "Our DFT code, r²SCAN single point with band energies (12 atoms, 90 k-points, bands at 4 k-points): 6 s on 16 vCPUs (AMD EPYC).", "Our DFT code, r²SCAN DFPT Γ-point phonons, permittivity and Born charges with their ground state (12 atoms, 180 k-points, 8×8×8 k-mesh for the density and further k-points of its own for the field's response): 4.0 min on 16 vCPUs (AMD EPYC).", "pydefect, finite-size charge corrections, 12 runs: 2 to 3 s each on 4 vCPUs (AMD EPYC), summing to 27 s.", "Its runs, timed or not, include those on the perfect crystal, and any on an element, but not those behind its hull of competing phases."]}}